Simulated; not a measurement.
{"formula": "CaCo2P2", "space_group": "I4/mmm", "property": "plasma frequency and Fermi velocity", "method": {"name": "r²SCAN", "program": "The DFT code and BoltzTraP2 26.3.1", "known_error": "In our tests on 28 metals, its plasma frequencies missed the measured ones by 13% in the median and were mostly too high, most of all in the magnets Fe and FeSn, at 1.7 and 2.6 times the measured."}, "notes": ["BoltzTraP2 interpolated the bands from 264 irreducible k-points. The sums over the Fermi surface are at 300 K, without spin–orbit coupling. The plasma frequency is Drude's, unscreened. All electrons are taken to have one mean free path λ, which isn't calculated. Correlations that make electrons heavier are left out.", "These are the figures of the magnetic order that is given, and can change much with that order.", "The remaining notes are on the crystal's structure and ground state.", "r²SCAN can give a metal moments that are too large, or that the real one lacks, and can choose the wrong order."], "values": {"plasma_frequency_eV": 4.4, "rms_fermi_velocity_1e5_m_per_s": 4.82, "resistivity_times_mean_free_path_1e-16_ohm_m2": 12.9, "lowest_plasma_frequency_eV": 4.14, "highest_plasma_frequency_eV": 4.89, "resistivity_times_mean_free_path_along_best_axis_1e-16_ohm_m2": 11.0, "resistivity_times_mean_free_path_along_worst_axis_1e-16_ohm_m2": 14.2, "spin_polarisation_of_current_percent": 28}, "structure": {"cell": {"a": 3.84, "c": 9.528}, "sites": [["Ca", "2a", 0, 0, 0], ["Co", "4d", 0, 0.5, 0.25], ["P", "4e", 0, 0, 0.366]], "relaxed_in": "r²SCAN", "starting_structure": "a calculated one from the Materials Project"}, "ground_state": {"method": "r²SCAN", "program": "dft", "energy_above_hull_meV_per_atom": 0, "magnetic_order": "ferromagnetic"}, "notes_on_the_results": {"notes": ["The plasma frequency is 4.14 eV in the ab plane and 4.89 along c, with a root mean square of 4.40.", "The resistivity times λ is 14.2 × 10⁻¹⁶ Ω m² in the ab plane and 11.0 along c, with a harmonic mean of 12.9.", "The mean plasma frequency is 3.52 eV for the majority spin and 2.65 eV for the minority spin, which add in squares. In these sums the two spins have 0.28 and 0.17 states per eV and atom, with root-mean-square velocities of 4.92 and 4.66 × 10⁵ m/s. With one relaxation time, the current's spin polarisation is 28%, in favour of the majority spin."]}, "run_times": {"this_property": ["r²SCAN single point with band energies (5 atoms, 1,568 k-points, bands at 108 k-points, spin-polarised): 32 s on 4 vCPUs (AMD EPYC).", "r²SCAN single point with band energies, 2 runs (5 atoms, 1,568 k-points, spin-polarised): 24 s (bands at 320 k-points) and 25 s (bands at 264 k-points) on 16 vCPUs (AMD EPYC).", "BoltzTraP2, band interpolation and Boltzmann transport, 2 runs (5 atoms, 8 bands): 7 s (108 irreducible k-points) and 8 s (264 irreducible k-points) on 4 vCPUs (Intel Xeon).", "Together these used 16 vCPU-minutes."]}}